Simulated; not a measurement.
{"defect": "a vacancy of O", "passivant": "F", "place": "0.5 Å into the amorphous In₃GaZn₂O₈ from interface 1, amorphous In₃GaZn₂O₈ under amorphous HfO₂", "stack": "amorphous HfO₂ on amorphous In₃GaZn₂O₈", "series": ["the passivants of one O vacancy (at O257, a vacancy of O) in a stack of amorphous HfO₂ on amorphous In₃GaZn₂O₈, by the passivant", "F at the O vacancy of amorphous In₃GaZn₂O₈ in a stack of amorphous HfO₂ on amorphous In₃GaZn₂O₈, by its depth at interface 1, amorphous In₃GaZn₂O₈ under amorphous HfO₂", "F, at the vacancy that O257 leaves in a stack of amorphous HfO₂ on amorphous InGa₃Zn₂O₈, and in stacks made from the same glass, by the channel's share of In among In and Ga"], "model": "The clean cell has 260 atoms and is 11.0 × 11.0 Å in the plane. It repeats 14 Å of amorphous In₃GaZn₂O₈ and 12 Å of amorphous HfO₂, with no vacuum. The periodic stack has 14 Å of amorphous In₃GaZn₂O₈ and 12 Å of amorphous HfO₂, with two abrupt interfaces and no hydrogen. Both glasses were melted and quenched together, with walls to keep their cations from mixing, on the learned potential NEP89, and then annealed on the learned potential PET-MAD, while a restraint kept the layers from polarising along the normal. This one was chosen from 8 that r²SCAN relaxed, by their energies, gaps, built-in fields and odd coordinations. It was quenched as InGaZnO₄, and In then replaced half of the Ga, evenly in depth and on the sites with more neighbours. r²SCAN aged it by keeping whichever of 812 local disturbances lowered it, and relaxed its atoms and its period at a fixed area. The glass rearranged on that replacement, with atoms moving by up to 2.3 Å, so a site may have other neighbours than in the InGaZnO₄ stack. The disorder of so small a cell leaves a built-in field of about 0.4 V/nm in the amorphous In₃GaZn₂O₈, in r²SCAN. It is one model of many possible local structures.", "method": "Plane-wave PAW DFT in our DFT code, with waves that fade out about a cutoff of 510 eV and end at 561, the one k-point (¼, ¼, ¼) and 0.01 eV of Gaussian smearing. The meta-GGA r²SCAN and the screened hybrid HSE06 each relaxed all the atoms, at a fixed lattice. The learned potential PET-MAD, which knows no charge, relaxed 50 starts of the bare defect and 44 with the passivant, and proposed their forms. Rough neutral single points, and then the relaxed states' orbitals, suggested which charges could be stable with the Fermi level between about -0.4 and 3.9 eV on HSE06's scale below. No charge past ±4 was tried, nor past ±2 in a cell that differs from the clean one only by an O atom or an added H. r²SCAN relaxed the likeliest forms, and any that were built by rule, with the charge +2, +1 or 0 when bare and +1 or 0 with the passivant. In each charge that the bare defect or the passivated one held, it also relaxed any new form among the lowest two that another learned potential found from those forms and 32 or more distortions. For the bare and the passivated defect that search had two rounds, whose starts and forms are counted together, repeats included. The second had more and other distortions, and handed up to twice as many forms to r²SCAN. HSE06 relaxed the lowest of them, and further starts. Each charge's lowest state was then solved again with a free spin and a search for lower electronic states. A charge counts only if it stays at the defect, and its periodic images are removed by this study's own solution of Komsa and Pasquarello's model for layered dielectrics. The single points are only of the charges that HSE06 holds. So small a cell can't show a shallow level. A layer's band edges are calculated apart, in the same functional on a k-mesh, and lined up by the potential at its inner atoms. They are the bulk material's, and lack a thin layer's confinement, though a monolayer's are those of the lone sheet. A crystal's have r²SCAN's shift from spin–orbit coupling, which nothing else has, and a glass's lie in the tails of its bands. No energy has vibrations or temperature.", "known_errors": "Against 10 measured activation energies of H₂'s reaction with dangling bonds and of the H's loss, with zero-point terms, HSE06 was 0.35 eV off on average (16% of their size). That missed our marks, but beat predicting no change between like cases. The others' mean misses were: HISS 0.36 eV (17%), r²SCAN 0.39 eV (18%). At the Si and Ge of a channel, its barriers counted from H₂ in the gas were on average 0.33 eV too low (21%), and its energies to free an H atom 0.48 eV too high (18%). Some of the measured barriers count from H₂ dissolved in the oxide, which could move that first error by 0.1 eV (6%) either way. Those are all in Si, SiGe, SiC or SiO₂, and no other material's, passivant's or step's energy was checked. r²SCAN's anharmonic X–H stretches were on average 2.6% from 12 measured ones, some of them on free surfaces. That failed our check, as it did no better between like cases than predicting no change. Against 10 measured levels of dangling bonds at Si and SiC under SiO₂, HSE06 was 0.58 eV off on average (28% of the gap). That failed our check, as it did no better between like cases than predicting no change. On Si its +1/0 levels were on average 0.31 eV too low (28%), and its 0/−1 levels 0.13 eV too high (12%). On SiC those of a C adatom over a second-layer C, which may not be the measured centre, were 2.01 eV too high (62%). Against 46 measured levels of main-group defects in bulk crystals, placed in the middle of such stacks' channels, HSE06 gave a value for 43, and was 0.13 eV off on average (7% of the gap). That missed our marks, but beat predicting no change between like cases. Against 24 measured levels of transition metals placed likewise, HSE06 was 0.18 eV off on average (13% of the gap). That passed our check. Against 9 measured levels in insulators, which are less surely assigned, HSE06 gave a value for 7, and was 0.54 eV off on average (8% of the insulator's calculated gap), mostly too low. That missed our marks, but beat predicting no change between like cases. Against 36 measured valence offsets at insulators, HSE06 was 0.73 eV off on average (36% of their size), mostly too low. That missed our marks, but beat predicting no change between like cases. HSE06's isotropic hyperfine couplings were a median of 22% from 9 measured ones. That missed our marks, but beat predicting no change between like cases. A 4×4 k-mesh moved r²SCAN's formation energies of seven defects by up to 0.03 eV (about 1%) in a stack on Si that is 12 Å wide, and a Si vacancy's by 0.18 eV (about 5%) in one of 11 Å. The search for forms had one round unless the method says two, and it can miss a lower one, above all in a glass. After one round, a harder search put some charge over 0.1 eV lower in r²SCAN in 18 of 70 random defects, by 0.55 eV on average (19% of those formation energies) and up to 1.3. After two, a third round did so in 8 of 50 others, by 0.47 eV on average (23% of those formation energies) and up to 1.0. A state with fewer than two unpaired electrons had our DFT code's light search for lower electronic states, and its standard one lowered none of 180 such states. In 139 defects, VASP's r²SCAN levels on the same structures differed by 0.02 eV on average (0.8% of the first layer's HSE06 gap). In 73 cases drawn at random, a wider search from another seed found a passivated form over 0.1 eV lower in r²SCAN for 21, by up to 3.44 eV (74% of its binding energy). In 69 cases, VASP's r²SCAN binding energy on the same structures differed by 0.03 eV on average (0.5%).", "notes": ["The lone interstitial: In HSE06's charge −1 it brings the new bonds In5–O260, In6–F261, In25–F261, In27–O240, In36–O222, Zn49–O99 and Hf144–O195. Charge +1 is lower in part of the gap, with holes in a new bond between two of the stack's anions beside the F. At the valence edge only the ion is used, since such a glass can trap holes in that way by itself.", "Bare: No vacancy was annealed. An ionic glass can close up around an ionised one, so charge +2 may reach lower forms, which would raise its levels. In two bulk cells of amorphous IGZO, anneals gained 0.5 to 0.9 eV, though much of that may have been the glass's own ageing.", "Bare: A level within about 1 eV of an edge of amorphous In₃GaZn₂O₈ may be that of a carrier which the glass traps by itself, beside the defect.", "Bare: At a level outside the gap of amorphous In₃GaZn₂O₈, one of the two charges would in time give its carrier to those bands. It stays at the defect here, since this thin cell's gap is wider or its own atoms hold it.", "With the passivant: Other charges were tried only in r²SCAN, which gave none that HSE06 took up. This cell can't show a shallow level."], "conventions": "Edges, levels and orbitals count from each functional's own valence edge of amorphous In₃GaZn₂O₈, where that layer comes nearest to the bare defect, though a lone interstitial inside that layer counts from the edge at its own place. A built-in field makes that edge vary with depth, which moves any energy that changes the charge. A binding energy is what it takes to remove the passivant, and a reaction energy is negative where passivation gives energy off. An energy at an edge or at mid-gap has the Fermi level there in amorphous In₃GaZn₂O₈, and each defect in its lowest held charge. Atoms keep their numbers in the clean stack, added ones follow those, and z runs across the layers. Each near atom is at its periodic image nearest the defect, so a bond may cross the cell's edge. An IAO charge is an atom's charge in our DFT code's intrinsic atomic orbitals.", "band_edges_eV": {"HSE06": {"amorphous In₃GaZn₂O₈": {"valence": 0.0, "conduction": 2.26}, "amorphous HfO₂": {"valence": -0.4, "conduction": 5.16}}, "HISS": {"amorphous In₃GaZn₂O₈": {"valence": 0.0, "conduction": 3.19}, "amorphous HfO₂": {"valence": -0.44, "conduction": 5.91}}, "TASK": {"amorphous In₃GaZn₂O₈": {"valence": 0.0, "conduction": 2.07}, "amorphous HfO₂": {"valence": -0.57, "conduction": 4.75}}, "r²SCAN": {"amorphous In₃GaZn₂O₈": {"valence": 0.0, "conduction": 1.18}, "amorphous HfO₂": {"valence": -0.49, "conduction": 3.95}}}, "binding_energy_eV": {"against a free F atom": {"with both in charge +1": {"HSE06": 6.18, "HISS": 6.45, "r²SCAN": 6.38}, "at the valence edge": {"HSE06": 3.79, "HISS": 3.47, "r²SCAN": 4.95}, "at mid-gap": {"HSE06": 4.92, "HISS": 5.07, "r²SCAN": 5.54}, "at the conduction edge": {"HSE06": 5.07, "HISS": 4.93, "r²SCAN": 5.51}}, "against interstitial F, as found at one place 5.4 Å into the amorphous In₃GaZn₂O₈": {"at the valence edge, with that as the fluoride ion": {"HSE06": 3.26, "r²SCAN": 3.13}, "at mid-gap, with that as the fluoride ion": {"HSE06": 3.26, "r²SCAN": 3.13}, "at the conduction edge, with that as the fluoride ion": {"HSE06": 2.29, "r²SCAN": 2.5}, "at mid-gap, with that in its lowest charge, which in HSE06 is +1": {"HSE06": 2.74, "r²SCAN": 3.13}}}, "reaction_energy_at_mid-gap_eV": {"exchanging atoms with F₂ molecules": {"HSE06": -4.14, "HISS": -4.42, "r²SCAN": -4.69}, "from HF, giving off 1/2 H₂": {"HSE06": -1.24, "HISS": -1.38, "r²SCAN": -1.87}}, "effect on the gap of amorphous In₃GaZn₂O₈": {"bare, it has a deep level in the gap; with the passivant, it has the charge +1 across the gap, as a fixed charge or an ionised donor": ["HSE06", "HISS", "r²SCAN"]}, "lowest_held_charges_as_the_Fermi_level_rises_through_that_gap": {"bare": {"HSE06": ["+2", "0"], "HISS": ["+2", "0"], "TASK": ["+2", "0"], "r²SCAN": ["+2", "0"]}, "passivated": {"HSE06": ["+1"], "HISS": ["+1"], "r²SCAN": ["+1"]}}, "charge_transition_levels_eV": {"bare": {"+2/+1, which are never the lowest together in HSE06": {"HSE06": 2.39, "HISS": 2.98, "TASK": 1.62, "r²SCAN": 1.43}, "+2/0": {"HSE06": 1.77, "HISS": 2.32, "TASK": 0.96, "r²SCAN": 0.87}, "+1/0, which are never the lowest together in HSE06": {"HSE06": 1.15, "HISS": 1.67, "TASK": 0.29, "r²SCAN": 0.31}}, "passivated": "No deep level was found."}, "agreement_of_the_functionals": {"spread_of_the_binding_energy_at_mid-gap": "0.62 eV, or 13% of HSE06's binding energy", "all_give_the_reaction_with_the_elements_one_sign": true, "all_give_one_effect_on_the_gap": true}, "bare_at_mid-gap_in_HSE06": [{"charge": "+2", "net_spin_moment_mu_B": 0, "atoms": [{"atom": "Ga11", "bonds_angstrom": {"O191": 1.794, "O78": 1.811, "O130": 1.838, "O195": 1.941}, "bond_angles_degrees": [91.3, 101.2, 109.9, 110.4, 117.7, 121.2], "iao_charge": 1.0, "iao_charge_in_the_clean_stack": 1.03}, {"atom": "Zn51", "bonds_angstrom": {"O113": 1.847, "O114": 1.92, "O95": 1.935}, "bond_angles_degrees": [88.1, 126.6, 136.6], "iao_charge": 1.49, "iao_charge_in_the_clean_stack": 1.53}, {"atom": "Hf174", "bonds_angstrom": {"O201": 1.897, "O117": 2.02, "O130": 2.072, "O137": 2.088, "O210": 2.117}, "iao_charge": 1.53, "iao_charge_in_the_clean_stack": 1.55}, {"atom": "In5", "bonds_angstrom": {"O105": 2.048, "O250": 2.054, "O249": 2.095, "O260": 2.151, "O218": 2.343}, "iao_charge": 1.17, "iao_charge_in_the_clean_stack": 1.2}, {"atom": "O191", "bonds_angstrom": {"Ga11": 1.794, "Zn41": 1.942, "In26": 2.13}, "bond_angles_degrees": [109.6, 111.6, 136.3], "iao_charge": -0.96, "iao_charge_in_the_clean_stack": -0.92}, {"atom": "O195", "bonds_angstrom": {"Ga11": 1.941, "In2": 2.198, "In15": 2.239, "Hf143": 2.367}, "bond_angles_degrees": [87.3, 90.5, 95.3, 105.5, 139.5, 151.5], "iao_charge": -0.84, "iao_charge_in_the_clean_stack": -0.85}, {"atom": "In9", "bonds_angstrom": {"O132": 2.039, "O65": 2.088, "O260": 2.147, "O83": 2.193, "O121": 2.285}, "iao_charge": 1.17, "iao_charge_in_the_clean_stack": 1.18}, {"atom": "O218", "bonds_angstrom": {"Ga20": 2.083, "Zn42": 2.085, "In15": 2.094, "In5": 2.343}, "bond_angles_degrees": [78.9, 93.6, 96.3, 100.7, 149.3, 157.3], "iao_charge": -0.93, "iao_charge_in_the_clean_stack": -0.91}], "distances_across_the_defect_angstrom": {"Ga11–Hf174": 3.36, "Ga11–Zn51": 3.94, "Zn51–Hf174": 4.04}, "new_bonds_angstrom": {"In5–O260": 2.15, "Ga11–O195": 1.94, "In15–O250": 2.36}, "broken_bonds_angstrom": {"In5–O191": 3.48, "In5–O195": 3.16, "In9–O218": 2.98, "Zn42–O260": 2.53}, "largest_move_of_a_host_atom_angstrom": {"within 5 Å": 0.62, "beyond": 0.92}, "included_correction_for_periodic_images_eV": 0.17}], "passivated_in_HSE06": [{"charge": "+1", "net_spin_moment_mu_B": 0, "atoms": [{"atom": "F261", "bonds_angstrom": {"Zn51": 1.99, "Hf174": 2.168, "Ga11": 2.172}, "bond_angles_degrees": [94.5, 127.1, 129.7], "iao_charge": -0.59}, {"atom": "In5", "bonds_angstrom": {"O250": 2.039, "O105": 2.048, "O249": 2.085, "O260": 2.238, "O218": 2.4}, "iao_charge": 1.19, "iao_charge_in_the_clean_stack": 1.2}, {"atom": "O191", "bonds_angstrom": {"Ga11": 1.805, "Zn41": 1.946, "In26": 2.139}, "bond_angles_degrees": [107.6, 109.9, 135.9], "iao_charge": -0.95, "iao_charge_in_the_clean_stack": -0.92}, {"atom": "O195", "bonds_angstrom": {"Ga11": 2.119, "In2": 2.179, "In15": 2.23, "Hf143": 2.292}, "bond_angles_degrees": [85.5, 89.0, 97.0, 105.9, 142.6, 150.1], "iao_charge": -0.84, "iao_charge_in_the_clean_stack": -0.85}, {"atom": "In9", "bonds_angstrom": {"O132": 2.044, "O65": 2.106, "O260": 2.159, "O83": 2.195, "O121": 2.296, "O250": 2.442}, "iao_charge": 1.17, "iao_charge_in_the_clean_stack": 1.18}, {"atom": "O218", "bonds_angstrom": {"Ga20": 2.071, "In15": 2.086, "Zn42": 2.094, "In5": 2.4}, "bond_angles_degrees": [78.6, 93.0, 95.9, 100.7, 152.3, 157.6], "iao_charge": -0.93, "iao_charge_in_the_clean_stack": -0.91}], "new_bonds_angstrom": {"In5–O260": 2.24, "Ga11–O195": 2.12, "Ga11–F261": 2.17, "Zn51–F261": 1.99, "Hf174–F261": 2.17}, "broken_bonds_angstrom": {"In5–O191": 2.93, "In5–O195": 3.14, "In9–O218": 2.91}, "largest_move_of_a_host_atom_angstrom": {"within 5 Å": 0.51, "beyond": 0.78}, "included_correction_for_periodic_images_eV": 0.03, "near_atoms_angstrom": {"F261": [0.0, 0.0, 0.0], "Zn51": [1.8, 0.09, -0.85], "Hf174": [-0.53, -0.27, 2.08], "Ga11": [-1.73, 1.23, -0.46], "O130": [-1.94, 1.14, 1.37], "O78": [-2.29, -0.1, -1.55], "O210": [-1.06, -2.22, 1.36], "O113": [2.82, 0.47, 0.7], "O191": [-0.79, 2.62, -1.13], "O117": [0.66, 1.25, 2.66], "O137": [1.16, -1.36, 2.65], "O95": [1.66, 1.08, -2.55], "O114": [2.16, -1.49, -1.93], "O104": [-0.89, -3.31, -1.48], "Zn57": [1.99, 2.55, 1.89], "Hf161": [0.06, -3.79, 0.5], "Zn41": [-0.38, 3.88, 0.29], "In26": [0.66, 2.89, -2.68], "O195": [-3.57, 2.27, -0.44], "O105": [-1.0, 2.19, -3.93], "Hf143": [-3.17, 2.86, 1.74], "In2": [-4.31, 0.65, -1.69], "O249": [-3.64, 1.38, -3.58], "In5": [-2.66, 3.21, -3.31], "O250": [-2.82, 4.9, -2.18], "O132": [-4.01, -3.67, -2.95], "In15": [-4.79, 4.06, -0.98], "O121": [-1.4, -4.81, -4.11], "O218": [-5.01, 3.59, -3.0], "Ga20": [4.22, 4.58, -3.44], "Zn42": [-5.01, 2.39, -4.72], "O260": [-3.33, 3.95, -5.31], "In9": [-3.66, -5.18, -4.29], "O65": [-3.59, -3.8, -5.87], "O83": [5.23, -5.46, -4.81]}}], "higher_forms_with_the_passivant": {"charge +1": {"r²SCAN": [{"eV_higher": 0.67, "net_spin_moment_mu_B": 0, "new_bonds_angstrom": {"In5–O260": 2.35, "Ga11–O195": 2.22, "Ga11–F261": 1.98, "Zn51–F261": 2.06, "O113–Hf161": 2.06, "O113–Hf174": 2.2, "Hf144–O195": 2.68, "Hf174–F261": 2.37}, "broken_bonds_angstrom": {"In5–O195": 3.24, "O113–Hf144": 5.17, "O113–Hf178": 3.52, "Hf179–O193": 3.89}}, {"eV_higher": 0.92, "net_spin_moment_mu_B": 0, "new_bonds_angstrom": {"In5–O260": 2.35, "Ga11–O195": 2.13, "Ga11–F261": 1.94, "Zn51–F261": 2.06, "O113–Hf174": 2.19, "Hf144–O195": 2.5, "Hf174–F261": 2.21}, "broken_bonds_angstrom": {"In5–O195": 3.24, "O113–Hf144": 3.99, "Hf179–O193": 3.52}}]}}, "charges_tried_and_not_held_with_the_passivant": {"r²SCAN": {"0": "an electron lay in the stack's own empty states, wholly or in part"}}, "run_times": ["r²SCAN relaxation in our DFT code, 50 runs (259 to 261 atoms): 135 to 900 s each on 16 vCPUs (AMD EPYC, Intel Xeon).", "search of the defect's forms with the learned potential PET-MAD, 6 runs (259 to 261 atoms): 178 to 1,194 s each on 16 vCPUs (AMD EPYC, Intel Xeon).", "r²SCAN single point with a search for lower states in our DFT code, 10 runs (259 to 261 atoms): 171 to 368 s each on 32 vCPUs (AMD EPYC, Intel Xeon).", "r²SCAN rough single points on the proposed forms in our DFT code, 11 runs (259 to 261 atoms): 54 to 311 s each on 16 vCPUs (AMD EPYC).", "relaxations with a learned potential, and not DFT, 14 runs (259 to 261 atoms): 7 to 18 s each on one shared H100.", "HSE06 relaxation in our DFT code, 4 runs (259 to 261 atoms): 33 to 36 s each on one H200.", "HSE06 single point with a search for lower states in our DFT code (260 atoms): 1,199 s on 32 vCPUs (AMD EPYC).", "HSE06 relaxation in our DFT code, 5 runs (259 to 261 atoms): 300 to 981 s each on 32 vCPUs (AMD EPYC).", "HSE06 single point with a search for lower states in our DFT code, 4 runs (259 to 261 atoms): 62 to 66 s each on one H100.", "HSE06 single point with a search for lower states in our DFT code, 3 runs (259 to 261 atoms): 60 to 109 s each on one H200.", "HISS single point with a search for lower states in our DFT code (259 atoms): 86 s on one H200.", "HISS single point with a search for lower states in our DFT code (260 atoms): 1,479 s on 32 vCPUs (AMD EPYC).", "HISS single point with a search for lower states in our DFT code, 3 runs (259 to 260 atoms): 85 to 137 s each on one H100.", "TASK single point with a search for lower states in our DFT code, 4 runs (259 to 260 atoms): 177 to 327 s each on 32 vCPUs (AMD EPYC).", "HSE06 relaxation in our DFT code, 2 runs (261 atoms): 48 to 52 s each on one H100."]}